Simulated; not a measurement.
{"formula": "Sr2BiSbO6", "space_group": "Pn-3", "property": "elastic stiffness", "method": {"name": "r²SCAN, from the stresses under small strains with the atoms relaxed, at 0 K", "program": "dft", "known_error": "In our tests of r²SCAN on semiconductors and insulators without moments, the bulk modulus was typically 6% from the measured one (167 crystals), and the shear modulus 4%, mostly too high (57)."}, "notes": ["The values leave out spin–orbit coupling.", "The remaining notes are on the crystal's structure and ground state.", "With spin–orbit coupling a gap in r²SCAN is usually too narrow, so it needn't be nearer the real one than the gap without."], "caution": "Some of these results are doubtful; see the notes after them.", "values": {"bulk_modulus_GPa": null, "shear_modulus_GPa": null, "young_modulus_GPa": null, "poisson_ratio": null, "elastically_stable": null, "elastic_constants_GPa": null, "density_g_per_cm3": 6.71}, "structure": {"origin_choice": 2, "cell": {"a": 8.415}, "sites": [["Sr", "2a", 0.25, 0.25, 0.25], ["Sr", "6d", 0.25, 0.75, 0.75], ["Bi", "4b", 0, 0, 0], ["Sb", "4c", 0.5, 0.5, 0.5], ["O", "24h", 0.0348, 0.5423, 0.7695]], "relaxed_in": "r²SCAN", "starting_structure": "a calculated one from the Materials Project"}, "ground_state": {"method": "r²SCAN", "program": "dft", "energy_above_hull_meV_per_atom": 41, "magnetic_order": "none"}, "notes_on_the_results": {"notes": ["A strain of about 1% moves atoms by up to 0.86 Å, and that cell ends about 16 meV per atom below the relaxed crystal. So the crystal is unstable, or only a small barrier keeps it from a lower structure, and there are no reliable elastic constants. Atoms of the site O move furthest, one of them roughly along [110], under the strain ε₂ = +1%, ε₅ = −1.5%.", "A linear fit to the stresses all the same gives, in GPa, C₁₁ = 232, C₁₂ = 85.3, C₄₄ = −9.1 (atoms relaxed under strains of about 1%). By those the crystal would be mechanically unstable, but such a fit can't show that it is. These numbers may be far off, and don't count as results.", "That fit includes the lower structure's stress, so its numbers aren't this crystal's.", "The remaining notes are on the crystal's structure and ground state.", "Another structure of this formula, one from Alexandria in space group P2_1/c, lies 37 meV per atom below the crystal.", "The ground state's band edges weren't searched for again with spin–orbit coupling, so its gap with that may be too wide.", "Without spin–orbit coupling, a wide gap in r²SCAN of an oxide of Bi is typically within about 10% of the measured edge of absorption."]}, "run_times": {"this_property": ["r²SCAN relaxation in a fixed cell for the elastic constants, 2 runs (40 atoms, 32 k-points): 3.0 min (13 steps) and 3.2 min (18 steps) on 16 vCPUs (Intel Xeon)."]}}